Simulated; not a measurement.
{"formula": "Cu3Fe2(SeO3)6", "space_group": "P2_1/c", "property": "band gap", "method": {"name": "HSE06, without phonons or spin–orbit coupling", "program": "dft", "known_error": "In our tests on 44 magnetic insulators of 3d metals, HSE06 missed the measured gap, mostly an edge of absorption, by 0.7 eV on average, and was usually too wide."}, "notes": ["Whether the gap is direct is judged in the zone of the magnetic cell, which is twice as large as the crystal's primitive cell and folds its bands.", "Excitations within a partly filled d shell can absorb light far below this gap.", "The remaining notes are on the crystal's structure and ground state.", "A real form can lie above another if it is made at high pressure or temperature. DFT can also misrank two forms, as r²SCAN puts rutile above anatase, and hcp Co above bcc.", "r²SCAN binds monovalent Cu in oxides too weakly against divalent Cu and the metal, by about 0.1 eV for each Cu atom in our test against measurement. So it makes Cu₂O unstable against CuO and Cu, though the real one is stable.", "r²SCAN+U can choose the wrong magnetic order, or give one to a crystal that really has none."], "caution": "The crystal's structure or ground state is in some doubt; see the notes after the results.", "structure": {"cell": {"a": 5.418, "b": 18.953, "c": 9.151, "beta": 123.9}, "sites": [["Cu", "2a", 0, 0, 0], ["Cu", "4e", 0.2925, 0.0116, 0.6789], ["Fe", "4e", 0.2719, 0.1566, 0.2395], ["Se", "4e", 0.0369, 0.7211, 0.0609], ["Se", "4e", 0.2373, 0.5961, 0.8591], ["Se", "4e", 0.4255, 0.6166, 0.4736], ["O", "4e", 0.013, 0.714, 0.2393], ["O", "4e", 0.0716, 0.1935, 0.9929], ["O", "4e", 0.0762, 0.5781, 0.3881], ["O", "4e", 0.1283, 0.5368, 0.9558], ["O", "4e", 0.2986, 0.5389, 0.7351], ["O", "4e", 0.3299, 0.0566, 0.8774], ["O", "4e", 0.4083, 0.1092, 0.471], ["O", "4e", 0.4119, 0.7298, 0.162], ["O", "4e", 0.4751, 0.5933, 0.3092]], "relaxed_in": "r²SCAN+U (U = 2.5 eV on Fe)", "starting_structure": "a measured one from the Crystallography Open Database"}, "values": {"band_gap_eV": 3.36, "gap_type": "direct", "least_direct_gap_eV": 3.36, "sizes_of_the_largest_moments_within_atomic_spheres_μB": {"Fe": 4.05, "Cu": 0.77}}, "ground_state": {"method": "r²SCAN+U", "program": "dft", "energy_above_hull_meV_per_atom": 6, "band_gap_eV": 1.33, "magnetic_order": "antiferromagnetic"}, "notes_on_the_results": {"notes": ["The remaining notes are on the crystal's structure and ground state.", "The crystal lies 6 meV per atom above another structure of this formula, a measured one (COD 1558109) in space group P2_1/c too but with its atoms arranged differently."]}, "run_times": {"this_property": ["HSE06 single point with band energies (116 atoms, 4 k-points, bands at 2 k-points, spin-polarised): 25 min on 32 vCPUs (Intel Xeon)."]}}